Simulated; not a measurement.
{"formula": "NaLaCoWO6", "space_group": "P2_1", "property": "altermagnetism and spin splitting", "method": {"name": "r²SCAN+U (U = 2.3 eV on Co and 3 eV on W)", "program": "dft", "known_error": "Its classing of a given order agreed with a second analysis for all 137 antiferromagnets in our tests, so it is as sure as the calculated order and structure."}, "notes": ["The values leave out spin–orbit coupling.", "The remaining notes are on the crystal's structure and ground state.", "In our tests on oxides, the gap in r²SCAN with a U missed measured ones by 0.5 eV on average, and was about as often too wide as too narrow.", "r²SCAN+U can choose the wrong magnetic order, or give one to a crystal that really has none.", "With a U, an order of the d orbitals can distort a crystal far more than it really does."], "structure": {"cell": {"a": 5.524, "b": 5.552, "c": 7.9, "beta": 90.35}, "sites": [["Na", "2a", 0.2409, 0, 0.4995], ["La", "2a", 0.2542, 0.9418, 0.9987], ["Co", "2a", 0.2514, 0.4725, 0.2544], ["W", "2a", 0.248, 0.4732, 0.7297], ["O", "2a", 0.0215, 0.7696, 0.2785], ["O", "2a", 0.0544, 0.751, 0.7161], ["O", "2a", 0.1752, 0.4874, 0.992], ["O", "2a", 0.3303, 0.4512, 0.5088], ["O", "2a", 0.4612, 0.2099, 0.7995], ["O", "2a", 0.4833, 0.1851, 0.202]], "relaxed_in": "r²SCAN+U (U = 2.3 eV on Co and 3 eV on W)", "starting_structure": "a calculated one from the Open Quantum Materials Database"}, "values": {"is_altermagnet": false, "largest_spin_moment_within_a_sphere_μB": 2.61, "best_other_order_less_best_altermagnet_meV_per_magnetic_atom": -3.5}, "ground_state": {"method": "r²SCAN+U", "program": "dft", "energy_above_hull_meV_per_atom": 0, "magnetic_order": "antiferromagnetic"}, "notes_on_the_results": {"notes": ["In the calculated order, spins are opposed in all of the Co–Co pairs at 5.49 Å and in half at 5.53 Å. The real crystal's pattern can be another.", "It isn't an altermagnet, since a translation takes one spin's atoms to the other's, which makes the two spins' bands the same at every k-point. Of the orders that were searched, the best altermagnet lies 3.5 meV per Co higher. That compares the best order of each sort on the structure and k-points of the search's rougher runs, and so leaves out what each gains by relaxing.", "The remaining notes are on the crystal's structure and ground state.", "The crystal's relaxation began in space group P2_1/m with 20 atoms in the primitive cell, and didn't keep that symmetry."]}}